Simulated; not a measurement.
{"formula": "Y4AgSeS2", "space_group": "P2/m", "property": "electric field gradients and quadrupole couplings", "method": {"name": "r²SCAN", "program": "dft", "known_error": "In our tests on 74 crystals, 83 quadrupole couplings of various elements lay typically 10% from the measured ones, and within 25% four times in five, though small ones can be far off."}, "notes": ["The gradients are for atoms at rest. Vzz is the tensor's principal value of largest size. A coupling is the size of eQVzz/h, for the isotope's tabulated quadrupole moment Q (Stone, IAEA, INDC(NDS)-0833, 2021). A site's number counts its element's sites in the structure's order."], "caution": "Some of these results are doubtful; see the notes after them.", "structure": {"cell": {"a": 6.952, "b": 3.964, "c": 7.056, "beta": 108.8}, "sites": [["Ag", "1a", 0, 0, 0], ["Y", "2m", 0.245, 0, 0.7337], ["Y", "2n", 0.2567, 0.5, 0.2656], ["Se", "1e", 0.5, 0.5, 0], ["S", "1f", 0, 0.5, 0.5], ["S", "1g", 0.5, 0, 0.5]], "relaxed_in": "r²SCAN", "starting_structure": "a calculated one from the Alexandria database"}, "values": {"sites": {"Ag": {"Vzz_1e21_V_per_m2": -5.86, "asymmetry": 0.43}, "Y1": {"Vzz_1e21_V_per_m2": -3.08, "asymmetry": 0.17}, "Y2": {"Vzz_1e21_V_per_m2": 2.04, "asymmetry": 0.31}, "Se": {"Vzz_1e21_V_per_m2": 3.19, "asymmetry": 0.51}, "S1": {"Vzz_1e21_V_per_m2": -1.42, "asymmetry": 0.89, "Vzz_axis": "along c", "isotope": "33S", "quadrupole_coupling_size_MHz": 2.38, "highest_NQR_line_MHz": 1.34}, "S2": {"Vzz_1e21_V_per_m2": -1.43, "asymmetry": 0.28, "Vzz_axis": "at 46° to its shortest bond (to Y)", "isotope": "33S", "quadrupole_coupling_size_MHz": 2.4, "highest_NQR_line_MHz": 1.21}}}, "ground_state": {"method": "r²SCAN", "program": "dft", "energy_above_hull_meV_per_atom": 54, "magnetic_order": "none"}, "notes_on_the_results": {"notes": ["By Löwdin's projections, S1's p orbital along the axis of Vzz holds 1.58 electrons, and the two across it 1.57 each on average; S2's p orbital along the axis of Vzz holds 1.58 electrons, and the two across it 1.56 each on average. These counts move charge from anions to cations, so they compare only between sites with like neighbours, and to about 0.03 electron. In our tests an imbalance of under 0.2 electron followed the gradient poorly.", "At Ag, Y1, Y2 and Se, a coarser mesh of k-points may change the gradient by up to a quarter, or by 0.04 × 10²¹ V/m² where it is small.", "Where the asymmetry is near 1, Vzz's sign and axis say little."]}, "run_times": {"this_property": ["r²SCAN single point with electric field gradients, 2 runs (8 atoms): 16 s (1,008 k-points) and 27 s (2,112 k-points) on 16 vCPUs (AMD EPYC).", "r²SCAN single point (8 atoms, 480 k-points): 15 s on 16 vCPUs (AMD EPYC).", "Together these used 15 vCPU-minutes."]}}